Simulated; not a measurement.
{"formula": "Sb3SeS3", "space_group": "P-1", "property": "plasma frequency and Fermi velocity", "method": {"name": "r²SCAN+rVV10", "program": "The DFT code and BoltzTraP2 26.3.1", "known_error": "In our tests on 28 metals, its plasma frequencies missed the measured ones by 13% in the median and were mostly too high, most of all in the magnets Fe and FeSn, at 1.7 and 2.6 times the measured."}, "notes": ["BoltzTraP2 interpolated the bands from 758 irreducible k-points. The sums over the Fermi surface are at 300 K, without spin–orbit coupling. The plasma frequency is Drude's, unscreened. All electrons are taken to have one mean free path λ, which isn't calculated. Correlations that make electrons heavier are left out."], "caution": "Some of these results are doubtful; see the notes after them.", "structure": {"cell": {"a": 6.264, "b": 7.832, "c": 8.248, "alpha": 88.68, "beta": 88.69, "gamma": 73.18}, "sites": [["Sb", "2i", 0.2327, 0.3054, 0.1444], ["Sb", "2i", 0.2638, 0.3205, 0.6832], ["Sb", "2i", 0.2583, 0.8072, 0.1735], ["Se", "2i", 0.2084, 0.0671, 0.3726], ["S", "2i", 0.1848, 0.5876, 0.368], ["S", "2i", 0.1859, 0.5831, 0.8612], ["S", "2i", 0.2046, 0.1036, 0.8916]], "relaxed_in": "r²SCAN+rVV10", "starting_structure": "a calculated one from the Alexandria database"}, "values": {"plasma_frequency_eV": 2.52, "rms_fermi_velocity_1e5_m_per_s": 6.51, "resistivity_times_mean_free_path_1e-16_ohm_m2": 54.0, "lowest_plasma_frequency_eV": 0.77, "highest_plasma_frequency_eV": 4.15, "resistivity_times_mean_free_path_along_best_axis_1e-16_ohm_m2": 21.5, "resistivity_times_mean_free_path_along_worst_axis_1e-16_ohm_m2": 327}, "ground_state": {"method": "r²SCAN+rVV10", "program": "dft", "energy_above_hull_meV_per_atom": 97, "magnetic_order": "none"}, "notes_on_the_results": {"notes": ["The plasma frequency is 4.15 eV along a, 1.13 at 39° from the normal to the ac plane and 0.77 at 38° from the normal to the ab plane, with a root mean square of 2.52.", "The resistivity times λ is 21.5 × 10⁻¹⁶ Ω m² along a, 168 at 40° from the normal to the ac plane and 327 at 39° from the normal to the ab plane, with a harmonic mean of 54.0.", "Its free electrons move almost only along one direction. Such a metal often opens a gap by a Peierls distortion, which needs a larger cell or less symmetry than the relaxation allows."]}, "run_times": {"this_property": ["r²SCAN+rVV10 single point with band energies, 5 runs (14 atoms, 120 k-points): from 15 s (bands at 100 k-points) to 44 s (bands at 758 k-points) on 16 vCPUs (AMD EPYC), summing to 2.2 min.", "BoltzTraP2, band interpolation and Boltzmann transport, 3 runs (14 atoms, 2 bands): from 2 s (100 irreducible k-points) to 4 s (758 irreducible k-points) on 4 vCPUs (AMD EPYC), summing to 8 s.", "Together these used 35 vCPU-minutes."]}}